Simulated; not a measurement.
{"formula": "PdPtCuSn", "space_group": "I-4m2", "property": "Mössbauer parameters", "of": {"nucleus": "119Sn"}, "method": {"name": "r²SCAN", "program": "dft", "known_error": "In our tests its isomer shifts missed 27 measured ones by 0.12 mm/s on average, and its splittings were typically a quarter off, and too large for tin(II)."}, "notes": ["The parameters are for atoms at rest. Velocities are for the γ ray of 23.87 keV. The splitting has the sign of eQVzz, for the excited level's tabulated quadrupole moment Q of −132 mb (Stone, IAEA, INDC(NDS)-0833, 2021).", "The isomer shift is against CaSnO₃ or SnO₂, from the density at the nucleus by a straight line that is fitted to the measured shifts of 27 sites. How well it ranks similar crystals hasn't been tested.", "Spin–orbit coupling is left out, which can move the gradients at and beside Pt and Sn. In our tests it moved some heavy elements' by next to nothing, and Bi's in Bi₂Se₃ by over half."], "values": {"sites": {"Sn": {"isomer_shift_mm_per_s": 1.33, "quadrupole_splitting_mm_per_s": 0.44, "Vzz_1e21_V_per_m2": -5.31, "asymmetry": 0, "Vzz_axis": "along c"}}}, "structure": {"cell": {"a": 4.052, "c": 7.508}, "sites": [["Pd", "2a", 0, 0, 0], ["Pt", "2b", 0, 0, 0.5], ["Cu", "2c", 0, 0.5, 0.25], ["Sn", "2d", 0, 0.5, 0.75]], "relaxed_in": "r²SCAN", "starting_structure": "a calculated one from the Alexandria database"}, "ground_state": {"method": "r²SCAN", "program": "dft", "energy_above_hull_meV_per_atom": 38, "magnetic_order": "none"}, "notes_on_the_results": {"notes": ["By Löwdin's projections, Sn's valence shell holds 1.39 s and 2.91 p electrons, of which the p orbital along the axis of Vzz holds 1.01 electrons, and the two across it 0.95 each on average. These counts move charge from anions to cations, so they compare only between sites with like neighbours, and to about 0.03 electron. In our tests an imbalance of under 0.2 electron followed the gradient poorly. In a few test crystals an s electron was worth about +3.6 mm/s of shift, and a p electron −0.4."]}, "run_times": {"this_property": ["r²SCAN single point with electric field gradients (4 atoms, 16,000 k-points): 33 s on 16 vCPUs (AMD EPYC).", "r²SCAN single point with electric field gradients (4 atoms, 6,400 k-points): 55 s on 4 vCPUs (AMD EPYC).", "r²SCAN single point (4 atoms, 3,456 k-points): 45 s on 4 vCPUs (AMD EPYC).", "Together these used 15 vCPU-minutes."]}}